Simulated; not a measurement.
{"formula": "LaAu9Sn2", "space_group": "R-3m", "property": "Bader charges", "method": {"name": "r²SCAN, with Bader's analysis of the density", "program": "our DFT code", "known_error": "In our tests on over 100 crystals, our DFT code's and VASP's mean charges of an element differed by 0.01 e in the median, and by about 0.3 e at most, in perchlorates, where our DFT code's match a calculation with all the electrons."}, "notes": ["Sites are numbered by element in the order of the structure's list, and are given only where an element's atoms differ by 0.05 e or more.", "A Bader charge is not an oxidation state: in a salt it's usually smaller, and in an alloy it also counts how the atoms share the space.", "Our own script averages the atoms' charges, and gives any maximum of the density on a bond between two like atoms of a non-metal or metalloid to those atoms.", "Electrons between the atoms, as in an electride, count as an atom's unless the density has a maximum there.", "The values leave out spin–orbit coupling."], "values": {"mean_charges_e": {"La": 1.81, "Au": -0.3, "Sn": 0.46}, "charges_of_unlike_sites_e": {"Au1": -0.29, "Au2": -0.37, "Au3": -0.28}, "mean_basin_volumes_Å3": {"La": 22.2, "Au": 20.2, "Sn": 23.1}}, "structure": {"cell": {"a": 5.625, "c": 27.451}, "sites": [["La", "3a", 0, 0, 0], ["Au", "3b", 0, 0, 0.5], ["Au", "6c", 0, 0, 0.3334], ["Au", "18h", 0.1651, 0.8349, 0.2494], ["Sn", "6c", 0, 0, 0.1492]], "relaxed_in": "r²SCAN", "starting_structure": "a calculated one from the Alexandria database"}, "ground_state": {"method": "r²SCAN", "program": "our DFT code", "energy_above_hull_meV_per_atom": 105, "magnetic_order": "none"}, "run_times": {"this_property": ["Our DFT code, r²SCAN single point with Bader charges (12 atoms, 392 k-points): 49 s on 4 vCPUs (Intel Xeon)."]}}